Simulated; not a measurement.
{"formula": "RbTlSiSe3", "space_group": "C2/m", "property": "Bader charges", "method": {"name": "r²SCAN+rVV10, with Bader's analysis of the density", "program": "our DFT code", "known_error": "In our tests on over 100 crystals, our DFT code's and VASP's mean charges of an element differed by 0.01 e in the median, and by about 0.3 e at most, in perchlorates, where our DFT code's match a calculation with all the electrons."}, "notes": ["A Bader charge is not an oxidation state: in a salt it's usually smaller, and in an alloy it also counts how the atoms share the space.", "Our own script averages the atoms' charges, and gives any maximum of the density on a bond between two like atoms of a non-metal or metalloid to those atoms.", "The values leave out spin–orbit coupling.", "The remaining notes are on the crystal's structure and ground state.", "The gap in r²SCAN+rVV10 is typically 20 to 30% too narrow, by our tests."], "values": {"mean_charges_e": {"Rb": 0.82, "Tl": 0.55, "Si": 2.21, "Se": -1.2}, "mean_basin_volumes_Å3": {"Rb": 28.7, "Tl": 32.5, "Si": 8.5, "Se": 38.2}}, "structure": {"cell": {"a": 13.192, "b": 6.951, "c": 9.683, "beta": 123.89}, "sites": [["Rb", "4i", 0.2045, 0, 0.8269], ["Tl", "4i", 0.3952, 0, 0.6072], ["Si", "4i", 0.1147, 0, 0.1846], ["Se", "4g", 0, 0.2483, 0], ["Se", "4i", 0.108, 0, 0.4093], ["Se", "4i", 0.3044, 0, 0.2421]], "relaxed_in": "r²SCAN+rVV10", "starting_structure": "a calculated one from the Open Quantum Materials Database"}, "ground_state": {"method": "r²SCAN+rVV10", "program": "our DFT code", "energy_above_hull_meV_per_atom": 0, "magnetic_order": "none"}, "notes_on_the_results": {"notes": ["The remaining notes are on the crystal's structure and ground state.", "The crystal's relaxation began in space group P-1 with 12 atoms in the primitive cell, and ended within 0.03 Å of the higher symmetry of space group C2/m."]}, "run_times": {"this_property": ["Our DFT code, r²SCAN+rVV10 single point with Bader charges (12 atoms, 120 k-points): 23 s on 16 vCPUs (Intel Xeon)."]}}